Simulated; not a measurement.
{"series": "on hydroxylated monoclinic HfO₂(-111), with 2.3 terminal OH and 2.3 bridging OH per nm²: AlCl₃ monomer loses one Cl after another, the first as it arrives from the gas", "what_changes": "the number of ligands already lost", "about": "These values are gathered from the members' own records, and the series may have further members that aren't given here. A pair of members is compared in the methods that have both. The methods disagree on it if two put it in opposite orders, each by more than any stated margin, and it's otherwise too close to tell if one is within that margin. Signs are counted likewise. A percentage is null where the mean size is within the margin. Agreement between methods doesn't show that they're right.", "quantities": [{"quantity": "the largest rise on the whole way from the reactants to the products, any desorption included, in eV", "methods_and_checks": ["Plane-wave PAW DFT on slabs in VASP 6.6.1, with no zero-point terms. A learned potential proposed the structures, r²SCAN+rVV10 converged them, and any other method is a single point on those. This sort of step missed our check against measurements. Against 4 measured apparent activation energies, of silanes with silica's OH and of water with Al–CH₃, with zero-point terms added, r²SCAN+rVV10 was off by 0.27 eV on average (31% of their mean size), and too low in 2. On the same structures the error was 0.26 eV (30%) in HSE06-D3(BJ), 0.28 eV (33%) in rev-vdW-DF2, 0.48 eV (56%) in RPBE. Of 5 differences over 0.3 eV between those cases, r²SCAN+rVV10 had the right sign in 3, and was off by 0.45 eV (55%) on average. One reference was measured in supercritical CO₂, and one is our slope through two measured rates. No barrier of a metal precursor, or on a nitride, was checked. As a rough test of energies, one molecule's ligand exchanges in r²SCAN+rVV10 released this share of a whole cycle's measured heat, which includes the film's condensation: 72% for Al₂O₃. These checks, and any counts of repeated searches, are from calculations in our DFT code, another code. On our DFT code's structures for 81 cases, VASP's barriers and energies differed from that code's by a mean 0.016 eV in r²SCAN+rVV10 (1.4% of their mean size), by 0.009 eV or less in HSE06-D3(BJ) and RPBE (under 1%), and by 0.031 eV in rev-vdW-DF2 (3%). In the 38 quickest of 64 cases that were repeated whole, r²SCAN+rVV10's values differed by a median 0.013 eV (1%). But three of those searches ended with another path or site, and had values up to fourfold, or 1.5 eV, apart. RPBE has no dispersion term, so can put a state that dispersion binds, as it does a large adsorbed molecule, far too high. The methods' agreement is therefore also counted without it."], "members": [{"member": "0", "note": "Its own record lists a doubt.", "r²SCAN+rVV10": 1.4, "HSE06-D3(BJ)": 1.4, "rev-vdW-DF2": 1.25, "RPBE": 0.84}, {"member": "1", "note": "Its own record lists a doubt.", "r²SCAN+rVV10": 2.34, "HSE06-D3(BJ)": 2.32, "rev-vdW-DF2": 2.14, "RPBE": 1.71}], "agreement": {"margin": 0.03, "all methods but RPBE": {"on_each_member's_sign": {"agree": 2, "disagree": 0}, "on_each_pair's_order": {"agree": 1, "disagree": 0}}, "all methods": {"on_each_member's_sign": {"agree": 2, "disagree": 0}, "on_each_pair's_order": {"agree": 1, "disagree": 0}}, "HSE06-D3(BJ) against r²SCAN+rVV10": {"on_each_member's_sign": {"agree": 2, "disagree": 0}, "on_each_pair's_order": {"agree": 1, "disagree": 0}, "mean_difference": -0.01, "mean_absolute_difference_as_percent_of_the_mean_size": 0.5, "mean_absolute_difference_in_changes_between_members_as_percent_of_their_mean_size": 2.1}, "rev-vdW-DF2 against r²SCAN+rVV10": {"on_each_member's_sign": {"agree": 2, "disagree": 0}, "on_each_pair's_order": {"agree": 1, "disagree": 0}, "mean_difference": -0.175, "mean_absolute_difference_as_percent_of_the_mean_size": 9.4, "mean_absolute_difference_in_changes_between_members_as_percent_of_their_mean_size": 5.3}, "RPBE against r²SCAN+rVV10": {"on_each_member's_sign": {"agree": 2, "disagree": 0}, "on_each_pair's_order": {"agree": 1, "disagree": 0}, "mean_difference": -0.595, "mean_absolute_difference_as_percent_of_the_mean_size": 31.8, "mean_absolute_difference_in_changes_between_members_as_percent_of_their_mean_size": 7.4}}}, {"quantity": "the reaction energy, in eV", "methods_and_checks": ["Plane-wave PAW DFT on slabs in VASP 6.6.1, with no zero-point terms. A learned potential proposed the structures, r²SCAN+rVV10 converged them, and any other method is a single point on those. This sort of step missed our check against measurements. Against 4 measured apparent activation energies, of silanes with silica's OH and of water with Al–CH₃, with zero-point terms added, r²SCAN+rVV10 was off by 0.27 eV on average (31% of their mean size), and too low in 2. On the same structures the error was 0.26 eV (30%) in HSE06-D3(BJ), 0.28 eV (33%) in rev-vdW-DF2, 0.48 eV (56%) in RPBE. Of 5 differences over 0.3 eV between those cases, r²SCAN+rVV10 had the right sign in 3, and was off by 0.45 eV (55%) on average. One reference was measured in supercritical CO₂, and one is our slope through two measured rates. No barrier of a metal precursor, or on a nitride, was checked. As a rough test of energies, one molecule's ligand exchanges in r²SCAN+rVV10 released this share of a whole cycle's measured heat, which includes the film's condensation: 72% for Al₂O₃. These checks, and any counts of repeated searches, are from calculations in our DFT code, another code. On our DFT code's structures for 81 cases, VASP's barriers and energies differed from that code's by a mean 0.016 eV in r²SCAN+rVV10 (1.4% of their mean size), by 0.009 eV or less in HSE06-D3(BJ) and RPBE (under 1%), and by 0.031 eV in rev-vdW-DF2 (3%). In the 38 quickest of 64 cases that were repeated whole, r²SCAN+rVV10's values differed by a median 0.013 eV (1%). But three of those searches ended with another path or site, and had values up to fourfold, or 1.5 eV, apart. RPBE has no dispersion term, so can put a state that dispersion binds, as it does a large adsorbed molecule, far too high. The methods' agreement is therefore also counted without it."], "members": [{"member": "0", "note": "Its own record lists a doubt.", "r²SCAN+rVV10": -2.2, "HSE06-D3(BJ)": -2.31, "rev-vdW-DF2": -1.96, "RPBE": -1.29}, {"member": "1", "note": "Its own record lists a doubt.", "r²SCAN+rVV10": 2.34, "HSE06-D3(BJ)": 2.32, "rev-vdW-DF2": 2.14, "RPBE": 1.61}], "agreement": {"margin": 0.03, "all methods but RPBE": {"on_each_member's_sign": {"agree": 2, "disagree": 0}, "on_each_pair's_order": {"agree": 1, "disagree": 0}}, "all methods": {"on_each_member's_sign": {"agree": 2, "disagree": 0}, "on_each_pair's_order": {"agree": 1, "disagree": 0}}, "HSE06-D3(BJ) against r²SCAN+rVV10": {"on_each_member's_sign": {"agree": 2, "disagree": 0}, "on_each_pair's_order": {"agree": 1, "disagree": 0}, "mean_difference": -0.065, "mean_absolute_difference_as_percent_of_the_mean_size": 2.9, "mean_absolute_difference_in_changes_between_members_as_percent_of_their_mean_size": 2.0}, "rev-vdW-DF2 against r²SCAN+rVV10": {"on_each_member's_sign": {"agree": 2, "disagree": 0}, "on_each_pair's_order": {"agree": 1, "disagree": 0}, "mean_difference": 0.02, "mean_absolute_difference_as_percent_of_the_mean_size": 9.7, "mean_absolute_difference_in_changes_between_members_as_percent_of_their_mean_size": 9.7}, "RPBE against r²SCAN+rVV10": {"on_each_member's_sign": {"agree": 2, "disagree": 0}, "on_each_pair's_order": {"agree": 1, "disagree": 0}, "mean_difference": 0.09, "mean_absolute_difference_as_percent_of_the_mean_size": 36.1, "mean_absolute_difference_in_changes_between_members_as_percent_of_their_mean_size": 36.1}}}]}